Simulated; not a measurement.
{"formula": "Sc2ZrB6", "space_group": "P6/mmm", "property": "Bader charges", "method": {"name": "r²SCAN, with Bader's analysis of the density", "program": "our DFT code", "known_error": "In our tests on over 100 crystals, our DFT code's and VASP's mean charges of an element differed by 0.01 e in the median, and by about 0.3 e at most, in perchlorates, where our DFT code's match a calculation with all the electrons."}, "notes": ["A Bader charge is not an oxidation state: in a salt it's usually smaller, and in an alloy it also counts how the atoms share the space.", "Our own script averages the atoms' charges, and gives any maximum of the density on a bond between two like atoms of a non-metal or metalloid to those atoms.", "Electrons between the atoms, as in an electride, count as an atom's unless the density has a maximum there."], "structure": {"cell": {"a": 5.459, "c": 3.532}, "sites": [["Sc", "2c", "1/3", "2/3", 0], ["Zr", "1a", 0, 0, 0], ["B", "6k", 0.3338, 0, 0.5]], "relaxed_in": "r²SCAN", "starting_structure": "a calculated one from the Alexandria database"}, "values": {"mean_charges_e": {"Sc": 1.59, "Zr": 1.66, "B": -0.81}, "mean_basin_volumes_Å3": {"Sc": 9.3, "Zr": 12.1, "B": 10.1}}, "ground_state": {"method": "r²SCAN", "program": "our DFT code", "energy_above_hull_meV_per_atom": 2, "magnetic_order": "none"}, "run_times": {"this_property": ["Our DFT code, r²SCAN single point with Bader charges (9 atoms, 1,134 k-points): 15 s on 4 vCPUs (AMD EPYC)."]}}